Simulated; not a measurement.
{"formula": "V6RhAs", "space_group": "Pm-3", "property": "orbital make-up of the electronic states", "method": {"name": "r²SCAN, with Löwdin's projections of the states", "program": "our DFT code", "known_error": "In our tests on 61 crystals, our DFT code and VASP agreed within 0.05 eV on a centre and 1 point on a share nine times in ten, but another choice of orbitals often changes a share by 10 to 60% of itself, and typically moves a centre by 0.1 eV, or by 0.3 for an early metal's d and 0.7 for a metal's p."}, "notes": ["Our DFT code projects the states on free atoms' orbitals, made orthogonal by Löwdin's method, and our own script averages over energy, so counts and shares are approximate.", "A shell's centre is the mean energy of the middle 80% of its filled states, over all its element's atoms, and its marks are the means around their 10% and 90% points. Its count includes its share of the bonds, so a formally empty shell has one too.", "Energies are from the Fermi level, and states are counted down to −12 eV, or −17 for V 3d, As 4s and As 4p. A shell may have gaps between its marks, so its centre is a mean and needn't be a level. Weight in a distant band can pull a mark far out, and the centre too.", "Densities of states are of both spins, and are converged to about 5%, except beside narrow peaks and in dips. Those at the Fermi level are averaged over about 0.1 eV, so beside a steep edge they take in its tail.", "The rest of the states lies in shells that aren't named, such as most elements' outer s, or in no orbital, as between the atoms. Most metals' empty p shells aren't projected on, so their neighbours' counts and shares take in part of that weight."], "values": {"filled_shells": {"V 3d": {"electrons_per_atom": 4.0, "centre_eV": -1.82, "lower_mark_eV": -4.3, "upper_mark_eV": -0.4}, "Rh 4d": {"electrons_per_atom": 8.1, "centre_eV": -3.76, "lower_mark_eV": -4.5, "upper_mark_eV": -1.8}, "As 4s": {"electrons_per_atom": 1.5, "centre_eV": -12.77, "lower_mark_eV": -13.0, "upper_mark_eV": -9.1}, "As 4p": {"electrons_per_atom": 3.8, "centre_eV": -5.13, "lower_mark_eV": -6.4, "upper_mark_eV": -2.8}}, "states_at_the_fermi_level_per_eV_per_atom": 1.27, "mean_states_per_eV_per_atom_in_ranges_from_the_fermi_level": {"−1.5 to 0 eV": 1.15, "−0.3 to 0 eV": 1.02, "0 to 0.3 eV": 1.39, "0 to 1.5 eV": 0.89}, "shares_at_the_fermi_level_percent": {"V 3d": 82, "Rh 4d": 6, "As 4p": 2, "the rest": 10}, "states_at_the_fermi_level_per_eV_per_atom_of_its_element": {"V 3d": 1.38, "Rh 4d": 0.58, "As 4s": 0.027, "As 4p": 0.19}}, "structure": {"cell": {"a": 4.737}, "sites": [["V", "6f", 0.25, 0, 0.5], ["Rh", "1a", 0, 0, 0], ["As", "1b", 0.5, 0.5, 0.5]], "relaxed_in": "r²SCAN", "starting_structure": "a calculated one, made by putting other elements into a structure from the Materials Project or the Crystallography Open Database and relaxing it with the learned potential PET-OMat"}, "ground_state": {"method": "r²SCAN", "program": "our DFT code", "energy_above_hull_meV_per_atom": 61, "magnetic_order": "none"}, "notes_on_the_results": {"notes": ["Within 1.5 eV of the Fermi level the density of states, per eV and atom and averaged over about 0.1 eV, is highest (2.16) at −1.20 eV. It stays above half of that from −1.83 to −0.98 eV, which reaches beyond those 1.5 eV. Within 1.5 eV of the Fermi level it is lowest (0.45) at +0.75 eV."]}, "run_times": {"this_property": ["Our DFT code, r²SCAN single point with density of states (8 atoms, 8×8×8 k-mesh, 14×14×14 k-mesh for the density of states): 33 s on 4 vCPUs (AMD EPYC)."]}}